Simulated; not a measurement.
{"formula": "MgRuTaO6", "space_group": "P4_2nm", "property": "altermagnetism and spin splitting", "method": {"name": "r²SCAN", "program": "dft", "known_error": "Its classing of a given order agreed with a second analysis for all 137 antiferromagnets in our tests, so it is as sure as the calculated order and structure."}, "notes": ["The values leave out spin–orbit coupling.", "The remaining notes are on the crystal's structure and ground state.", "The magnetic orders were compared without spin–orbit coupling, which is strong on Ru, and can change which is lowest.", "r²SCAN can choose the wrong magnetic order, or give one to a crystal that really has none."], "caution": "The crystal's structure or ground state is in some doubt; see the notes after the results.", "values": {"is_altermagnet": false, "largest_spin_moment_within_a_sphere_μB": 1.54, "best_other_order_less_best_altermagnet_meV_per_magnetic_atom": -37}, "structure": {"cell": {"a": 4.679, "c": 9.084}, "sites": [["Mg", "2a", 0, 0, 0], ["Ru", "2a", 0, 0, 0.331], ["Ta", "2a", 0, 0, 0.6683], ["O", "4c", 0.1886, 0.1886, 0.4959], ["O", "4c", 0.199, 0.199, 0.1752], ["O", "4c", 0.2049, 0.2049, 0.8234]], "relaxed_in": "r²SCAN", "starting_structure": "a calculated one from the Alexandria database"}, "ground_state": {"method": "r²SCAN", "program": "dft", "energy_above_hull_meV_per_atom": 35, "magnetic_order": "antiferromagnetic"}, "notes_on_the_results": {"notes": ["In the calculated order, spins are opposed in all of the Ru–Ru pairs at 4.68 Å and in half at 5.62 Å. The real crystal's pattern can be another.", "It isn't an altermagnet, since a translation takes one spin's atoms to the other's, which makes the two spins' bands the same at every k-point. Of the orders that were searched, the best altermagnet lies 37 meV per Ru higher. That compares the best order of each sort on the structure and k-points of the search's rougher runs, and so leaves out what each gains by relaxing.", "The remaining notes are on the crystal's structure and ground state.", "Without a U, the gap in r²SCAN of a compound with moments on an open d shell can be several times too narrow."]}}